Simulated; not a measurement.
{"formula": "Mg2CdZn2Se5", "space_group": "Imm2", "property": "surface energy and band edges", "of": {"face": "(0 1 0)", "terminations": ["MgSe, with MgSe at 2.13 Å beneath it as cut", "ZnSe, with CdSe at 2.09 Å beneath it as cut"]}, "method": {"name": "r²SCAN+rVV10 on a slab, with HSE06 for the band edges that are marked so", "program": "dft", "known_error": "In our tests on ten faces, ionisation energies were on average 0.4 eV off in HSE06 and 0.8 in r²SCAN, and up to 1.1 and 1.7 too low (MgO), and seven faces' affinities 0.3 and 0.4 eV off on average, and up to 0.9 and 1.2; the surface energy is untested."}, "notes": ["The cut breaks 4.1 Mg–Se (2.56 Å) and 4.1 Zn–Se (2.45 Å) bonds per nm², for the two new faces together.", "The slab's two sides differ, so its energy and stress are their means, and any pair of numbers is in the order of the terminations.", "The slab is bare and stoichiometric. A learned potential (PET-OMat) chose its cut and starting positions, from which r²SCAN+rVV10 relaxed it, with its middle held. A reconstruction may have been missed.", "The remaining notes are on the crystal's structure and ground state.", "The gap in r²SCAN+rVV10 is typically 20 to 30% too narrow, by our tests."], "structure": {"cell": {"a": 4.116, "b": 20.595, "c": 5.891}, "sites": [["Mg", "4d", 0, 0.2003, 0], ["Cd", "2a", 0, 0, 0.0048], ["Zn", "4d", 0, 0.4004, 0.0013], ["Se", "2b", 0, 0.5, 0.2265], ["Se", "4d", 0, 0.1029, 0.2705], ["Se", "4d", 0, 0.3035, 0.2442]], "relaxed_in": "r²SCAN+rVV10", "starting_structure": "a calculated one, made by putting other elements into a structure from the Materials Project or the Crystallography Open Database and relaxing it with the learned potential PET-OMat", "slab": {"atoms": 30, "thickness_A": 30.9, "surface_cell": {"a": 4.12, "b": 5.89, "gamma": 90.0}}}, "values": {"mean_surface_energy_J_per_m2": 0.58, "ionisation_energy_eV": [5.92, 6.12], "electron_affinity_eV": [3.97, 4.17], "ionisation_energy_hse06_eV": [6.24, 6.43], "electron_affinity_hse06_eV": [3.79, 3.98], "mean_tensile_surface_stress_averaged_over_directions_N_per_m": 0.3, "outer_atoms_move_out_from_slab_middle_A": [{"Se": 0.12, "Mg": -0.4}, {"Zn": -0.47, "Se": 0.18}]}, "ground_state": {"method": "r²SCAN+rVV10", "program": "dft", "energy_above_hull_meV_per_atom": 21, "magnetic_order": "none"}, "notes_on_the_results": {"notes": ["Another cut of this face gives 0.52 J/m², as the mean of its two sides."]}, "run_times": {"this_property": ["The learned potential PET-OMat, first guess at the structure, which DFT may not use (10 atoms): 7 s on 4 vCPUs (Intel Xeon).", "The learned potential PET-OMat, screening and relaxations of candidate slabs, 3 runs (at most 128 atoms): from 40 s (1 face) to 5.3 min (14 faces) on 16 vCPUs (AMD EPYC), summing to 6.7 min.", "r²SCAN+rVV10 single point, 9 runs (cell with vacuum): from 15 s (50 atoms, 2 k-points) to 54 s (80 atoms, 4 k-points) on 16 vCPUs (AMD EPYC), summing to 4.4 min.", "r²SCAN+rVV10 single point, 3 runs (20 atoms, cell with vacuum): from 23 s (9 k-points) to 37 s (20 k-points) on 4 vCPUs (AMD EPYC), summing to 86 s.", "r²SCAN+rVV10 single point, 4 runs: from 8 s (10 atoms, 48 k-points) to 56 s (10 atoms, 60 k-points) on 4 vCPUs, summing to 1.9 min.", "r²SCAN+rVV10 single point, 2 runs (50 atoms, 4 k-points, cell with vacuum): 21 to 30 s each on 16 vCPUs (AMD EPYC).", "r²SCAN+rVV10 relaxation in a fixed cell (20 atoms, 12 k-points, cell with vacuum, 4 steps): 42 s on 16 vCPUs (Intel Xeon).", "r²SCAN+rVV10 relaxation in a fixed cell, 2 runs (50 atoms, cell with vacuum, 4 steps): 5 s (3 k-points) and 5 s (4 k-points) on one H100 GPU.", "r²SCAN+rVV10 relaxation in a fixed cell, 5 runs (cell with vacuum): from 17 s (20 atoms, 12 k-points, 4 steps) to 96 s (80 atoms, 4 k-points, 4 steps) on 16 vCPUs (AMD EPYC), summing to 3.5 min.", "r²SCAN+rVV10 single point with band energies, 4 runs (cell with vacuum): from 63 s (30 atoms, 20 k-points, bands at 33 k-points) to 3.1 min (80 atoms, 4 k-points, bands at 13 k-points) on 16 vCPUs (AMD EPYC), summing to 8.2 min.", "r²SCAN+rVV10 single point with band energies, 2 runs (10 atoms, bands at 1 k-point): 8 s (25 k-points) and 11 s (48 k-points) on 4 vCPUs (AMD EPYC).", "HSE06 single point (10 atoms, 48 k-points): 19 s on 16 vCPUs (AMD EPYC).", "HSE06 single point, 4 runs (cell with vacuum): from 35 s (20 atoms, 9 k-points) to 2.5 min (50 atoms, 3 k-points) on 16 vCPUs (AMD EPYC), summing to 5.3 min.", "Together these used 8.3 vCPU-hours and 10 s of an H100.", "These runs were for 4 cuts of its faces together."]}}